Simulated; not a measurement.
{"formula": "CoI2", "space_group": "P-3m1", "property": "quasiparticle band gap", "method": {"name": "G₀W₀ from r²SCAN, without phonons or spin–orbit coupling, but for the values that name the coupling", "program": "VASP 6.6.1", "known_error": "In our tests on 16 magnetic insulators of 3d metals, G₀W₀ from r²SCAN missed the measured gap, mostly an optical one, by 0.35 eV on average and by 1.1 at worst, and was usually too narrow."}, "notes": ["The d orbitals of Co are filled as in the ground state, but neither r²SCAN nor G₀W₀ has a U.", "Whether the gap is direct is judged in the zone of the magnetic cell, which is twice as large as the crystal's primitive cell and folds its bands.", "VASP gives the quasiparticle levels, in the ground state's magnetic order, and our own scripts extrapolate them in k-points and basis and interpolate them between k-points.", "The remaining notes are on the crystal's structure and ground state.", "r²SCAN+U+rVV10 can choose the wrong magnetic order, or give one to a crystal that really has none."], "caution": "Some of these results are doubtful; see the notes after them.", "structure": {"cell": {"a": 4.039, "c": 6.642}, "sites": [["Co", "1a", 0, 0, 0], ["I", "2d", "1/3", "2/3", 0.2357]], "relaxed_in": "r²SCAN+U+rVV10 (U = 2.3 eV on Co)", "starting_structure": "a calculated one from the Materials Project"}, "values": {"band_gap_eV": 2.2, "gap_type": "direct, or nearly so", "least_direct_gap_eV": 2.2, "numerical_error_eV": 0.09, "band_gap_with_spin_orbit_eV": 2.2, "band_gap_in_r²SCAN_eV": 1.11, "quasiparticle_weight_at_valence_top": 0.65, "quasiparticle_weight_at_conduction_bottom": 0.6}, "ground_state": {"method": "r²SCAN+U+rVV10", "program": "our DFT code", "energy_above_hull_meV_per_atom": 0, "band_gap_eV": 2.0, "band_gap_with_spin_orbit_eV": 1.68, "magnetic_order": "antiferromagnetic"}, "notes_on_the_results": {"notes": ["Other k-points, in another valley or along a flat band, lie so near an edge in energy that whether the gap is direct is too close to tell.", "In r²SCAN+U+rVV10 the valence-band top lies elsewhere.", "By their charge within the atoms' spheres, the states at the top are 73% Co d, and those at the bottom 84% Co d. In these runs r²SCAN's own gap is 1.11 eV, and these two states lie 1.39 eV apart in it. The electrons' permittivity ε∞, in the RPA on r²SCAN's orbitals, is 5.7 on the finest mesh, and 6.5 on the one before. The quasiparticles' weights Z are 0.65 at the top and 0.60 at the bottom.", "Convergence: meshes of 8 and 18 k-points, with the screening and the empty bands cut off at 100 eV, put the two edge states 2.49 eV apart. Extrapolating the mesh changes that by 0.00 eV, and extrapolating the basis by −0.30 eV. These steps are numerical, and only their sum is G₀W₀'s gap. The basis's effect was found on a coarse mesh, with cutoffs of up to 320 eV, and carried to these states by a fit on their orbitals. The gap's numerical error is about ±0.09 eV, mostly from the basis.", "With spin–orbit coupling and the spins along c, the gap is 2.20 eV. The shifts are those of like states in self-consistent r²SCAN+U, at the edges' k-points and others near them in energy. That run has a U of 4 eV, starts from the collinear filling of the d orbitals, and tries no other.", "With a weight Z as low as 0.60 the one-step correction is unreliable, which the numerical error doesn't cover."]}, "run_times": {"this_property": ["Our DFT code, r²SCAN+U+rVV10 single point with band energies (6 atoms, 225 k-points, bands at 3 k-points, spin-polarised): 14 s on 4 vCPUs (Intel Xeon)."]}}